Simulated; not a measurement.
{"formula": "La7PN5", "space_group": "Cmcm", "property": "plasma frequency and Fermi velocity", "method": {"name": "r²SCAN", "program": "The DFT code and BoltzTraP2 26.3.1", "known_error": "In our tests on 28 metals, its plasma frequencies missed the measured ones by 13% in the median and were mostly too high, most of all in the magnets Fe and FeSn, at 1.7 and 2.6 times the measured."}, "notes": ["BoltzTraP2 interpolated the bands from 226 irreducible k-points. The sums over the Fermi surface are at 300 K, without spin–orbit coupling. The plasma frequency is Drude's, unscreened. All electrons are taken to have one mean free path λ, which isn't calculated. Correlations that make electrons heavier are left out."], "values": {"plasma_frequency_eV": 2.18, "rms_fermi_velocity_1e5_m_per_s": 3.59, "resistivity_times_mean_free_path_1e-16_ohm_m2": 39.8, "lowest_plasma_frequency_eV": 1.11, "highest_plasma_frequency_eV": 2.83, "resistivity_times_mean_free_path_along_best_axis_1e-16_ohm_m2": 24.7, "resistivity_times_mean_free_path_along_worst_axis_1e-16_ohm_m2": 130}, "structure": {"cell": {"a": 3.844, "b": 12.487, "c": 22.391}, "sites": [["La", "4c", 0, 0.4838, 0.25], ["La", "8f", 0, 0.0832, 0.6029], ["La", "8f", 0, 0.1829, 0.1659], ["La", "8f", 0, 0.3627, 0.5323], ["P", "4c", 0, 0.805, 0.25], ["N", "4a", 0, 0, 0], ["N", "8f", 0, 0.2759, 0.0735], ["N", "8f", 0, 0.4467, 0.6426]], "relaxed_in": "r²SCAN", "starting_structure": "a calculated one from the Alexandria database"}, "ground_state": {"method": "r²SCAN", "program": "dft", "energy_above_hull_meV_per_atom": 6, "magnetic_order": "none"}, "notes_on_the_results": {"notes": ["The plasma frequency is 2.83 eV along b, 2.24 along a and 1.11 along c, with a root mean square of 2.18. On their own k-mesh, these sums have 0.29 states per eV and atom at the Fermi level.", "The resistivity times λ is 24.7 × 10⁻¹⁶ Ω m² along b, 36.8 along a and 130 along c, with a harmonic mean of 39.8."]}, "run_times": {"this_property": ["r²SCAN single point with band energies, 5 runs (26 atoms, 80 k-points): from 29 s (bands at 44 k-points) to 95 s (bands at 320 k-points) on 16 vCPUs (AMD EPYC), summing to 5.3 min.", "BoltzTraP2, band interpolation and Boltzmann transport, 3 runs (26 atoms, 10 bands): from 5 s (44 irreducible k-points) to 7 s (226 irreducible k-points) on 4 vCPUs (Intel Xeon), summing to 18 s.", "Together these used 87 vCPU-minutes."]}}